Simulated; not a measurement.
{"formula": "VPt3", "space_group": "Pm-3m", "property": "phonon spectrum", "method": {"name": "harmonic phonons by finite displacements in r²SCAN", "program": "The DFT code for the forces and phonopy 4.13 for the interpolation, with our own scripts for the force constants and sums", "known_error": "In our tests on crystals that r²SCAN makes magnetic metals, the highest optical frequency at Γ, without any longitudinal shift, was typically 4% from the measured one and at worst 19% (12 crystals), but it gave a stable ferromagnet (hcp Co) a large imaginary mode in two programs."}, "notes": ["The force constants are from frozen waves at 4 distinct wavevectors, on a superlattice that is at least 7 Å across.", "The electrons are smeared by 0.15 eV, which weakens any anomaly that comes from the Fermi surface.", "On a superlattice under 10 Å across the displacements may be off by 5% or more, since it has few of the long waves on which they rest.", "The sums over the modes are given whether or not the crystal survives to each temperature, and leave out anharmonicity, thermal expansion, the electrons' part and the spins' part.", "The k-points can move a metal's low modes far: in our tests a denser mesh raised one by half in one metal, and made a large imaginary one real in another.", "An instability that the Fermi surface causes between the calculated wavevectors could be missed, as could a weak one to a uniform strain.", "The Debye temperature is that of a Debye spectrum with the same mean frequency, and can lie far from the usual one, which rests on the sound waves.", "The dispersion's lines are in the reciprocal axes of the conventional cell, and run from Γ up to the wave that doubles the primitive cell. A point with * is interpolated, which is least sure for the lowest branches, and can make a real mode imaginary. On a superlattice under 10 Å across, a low mode with * can be off by half or more, as one was in our test of HfVGe.", "The values leave out spin–orbit coupling.", "The remaining notes are on the crystal's structure and ground state.", "r²SCAN can give a metal moments that are too large, or that the real one lacks, and can choose the wrong order."], "structure": {"cell": {"a": 3.899}, "sites": [["V", "1a", 0, 0, 0], ["Pt", "3c", 0, 0.5, 0.5]], "relaxed_in": "r²SCAN", "starting_structure": "a measured one from the Crystallography Open Database"}, "values": {"has_imaginary_modes": false, "highest_frequency_cm-1": 252, "optical_frequencies_at_gamma_cm-1": [114, 114, 114, 174, 174, 174, 187, 187, 187], "frequencies_at_zone_boundary_cm-1": {"R": [69, 69, 69, 120, 120, 126, 126, 126, 196, 196, 196, 211], "M": [79, 105, 105, 111, 111, 115, 144, 161, 187, 213, 217, 217], "X": [85, 85, 102, 102, 113, 130, 154, 165, 165, 194, 194, 252]}, "dispersion_cm-1": {"(ζ, 0, 0)": {"ζ = 0": [0, 0, 0, 114, 114, 114, 174, 174, 174, 187, 187, 187], "ζ = 1/8*": [29, 29, 48, 114, 114, 114, 174, 174, 175, 187, 187, 195], "ζ = 1/4*": [55, 55, 87, 111, 111, 114, 171, 172, 172, 189, 189, 219], "ζ = 3/8*": [75, 75, 107, 107, 113, 116, 162, 168, 168, 192, 192, 243], "ζ = 1/2": [85, 85, 102, 102, 113, 130, 154, 165, 165, 194, 194, 252]}, "(ζ, ζ, 0)": {"ζ = 0": [0, 0, 0, 114, 114, 114, 174, 174, 174, 187, 187, 187], "ζ = 1/8*": [40, 41, 64, 110, 113, 117, 170, 173, 178, 188, 194, 196], "ζ = 1/4*": [70, 73, 101, 105, 110, 129, 152, 165, 181, 196, 211, 215], "ζ = 3/8*": [81, 95, 100, 107, 111, 130, 152, 152, 184, 207, 218, 219], "ζ = 1/2": [79, 105, 105, 111, 111, 115, 144, 161, 187, 213, 217, 217]}, "(ζ, ζ, ζ)": {"ζ = 0": [0, 0, 0, 114, 114, 114, 174, 174, 174, 187, 187, 187], "ζ = 1/8*": [48, 48, 77, 107, 116, 116, 169, 169, 181, 193, 197, 197], "ζ = 1/4*": [74, 74, 90, 122, 122, 126, 148, 148, 189, 205, 210, 210], "ζ = 3/8*": [75, 75, 75, 123, 123, 133, 133, 136, 199, 202, 202, 204], "ζ = 1/2": [69, 69, 69, 120, 120, 126, 126, 126, 196, 196, 196, 211]}}, "density_of_states": {"bin_width_cm-1": 20, "percent_of_modes": [0, 0, 1, 9, 13, 15, 14, 11, 6, 12, 16, 3, 1]}, "mean_frequency_cm-1": 143, "mean_frequency_by_element_cm-1": {"V": 203, "Pt": 123}, "debye_temperature_of_the_mean_frequency_K": 274, "widest_gap_cm-1": 0, "zero_point_energy_meV_per_atom": 26.6, "vibrational_free_energy_meV_per_atom": {"50 K": 26, "100 K": 22, "200 K": 0, "298 K": -32, "600 K": -176, "1000 K": -426}, "vibrational_entropy_J_per_K_mol_atoms": {"50 K": 3.7, "100 K": 12.9, "200 K": 27.1, "298 K": 36.4, "600 K": 53.5, "1000 K": 66.1}, "isochoric_heat_capacity_J_per_K_mol_atoms": {"50 K": 8.5, "100 K": 17.6, "200 K": 22.7, "298 K": 23.9, "600 K": 24.7, "1000 K": 24.8}, "isochoric_specific_heat_at_298_K_J_per_g_K": 0.15, "mean_on_site_force_constant_N_per_m": {"V": 125, "Pt": 190}, "rms_displacement_along_one_axis_at_298_K_Å": {"V": 0.065, "Pt": 0.059}, "rms_displacement_along_one_axis_at_0_K_Å": {"V": 0.041, "Pt": 0.028}}, "ground_state": {"method": "r²SCAN", "program": "dft", "energy_above_hull_meV_per_atom": 0, "magnetic_order": "ferromagnetic"}, "notes_on_the_results": {"notes": ["The zone's boundary is listed only where a wave doubles the cell. The softest mode there has 100% of its kinetic energy on Pt. Pt moves furthest.", "The spectrum has no gap wider than 6 cm⁻¹.", "The forces are those of its calculated ferromagnetic order at 0 K."]}, "run_times": {"this_property": ["r²SCAN single point (4 atoms, 3,456 k-points, spin-polarised): 25 s on 4 vCPUs (AMD EPYC).", "r²SCAN single point, 6 runs (spin-polarised): from 2.0 min (4 atoms, 3,456 k-points) to 6.3 min (8 atoms, 1,728 k-points) on 16 vCPUs (AMD EPYC), summing to 24 min.", "phonopy, phonon spectrum and thermal properties from given force constants (4 atoms): 1 s on 4 vCPUs (AMD EPYC).", "phonopy, phonon density of states from given force constants (4 atoms): 1 s on 4 vCPUs (AMD EPYC).", "phonopy, phonon dispersion from given force constants (4 atoms): 1 s on 4 vCPUs (AMD EPYC).", "Together these used 6.4 vCPU-hours."]}}